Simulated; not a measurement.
{"formula": "CaCu2Au4", "space_group": "I4/mmm", "property": "electric field gradients and quadrupole couplings", "method": {"name": "r²SCAN", "program": "dft", "known_error": "These runs use's own PAW data, which differ from the ground state's."}, "notes": ["The gradients are for atoms at rest. Vzz is the tensor's principal value of largest size. A coupling is the size of eQVzz/h, for the isotope's tabulated quadrupole moment Q (Stone, IAEA, INDC(NDS)-0833, 2021).", "Spin–orbit coupling is left out, which can move the gradients at and beside Au. In our tests it moved some heavy elements' by next to nothing, and Bi's in Bi₂Se₃ by over half."], "caution": "Some of these results are doubtful; see the notes after them.", "values": {"sites": {"Ca": {"Vzz_1e21_V_per_m2": 1.02, "asymmetry": 0.0, "isotope": "43Ca", "quadrupole_coupling_size_MHz": 1.0, "highest_NQR_line_MHz": 0.215}, "Cu": {"Vzz_1e21_V_per_m2": -0.43, "asymmetry": 0.0, "isotope": "63Cu", "quadrupole_coupling_size_MHz": 2.3, "highest_NQR_line_MHz": 1.15}, "Au": {"Vzz_1e21_V_per_m2": 19.4, "asymmetry": 0.24, "Vzz_axis": "at right angles to c (towards a neighbouring Ca)", "isotope": "197Au", "quadrupole_coupling_size_MHz": 257, "highest_NQR_line_MHz": 130}}}, "structure": {"cell": {"a": 6.89, "c": 5.198}, "sites": [["Ca", "2a", 0, 0, 0], ["Cu", "4d", 0, 0.5, 0.25], ["Au", "8h", 0.2984, 0.2984, 0]], "relaxed_in": "r²SCAN", "starting_structure": "a calculated one from the Alexandria database"}, "ground_state": {"method": "r²SCAN", "program": "dft", "energy_above_hull_meV_per_atom": 33, "magnetic_order": "none"}, "notes_on_the_results": {"notes": ["By Löwdin's projections in the DFT code, Au's d orbitals hold 9.75 electrons, and dxy + dx²−y² − (dxz + dyz)/2 − dz² is 0.00, with z along the axis of Vzz. These counts move charge from anions to cations, so they compare only between sites with like neighbours, and to about 0.03 electron. A positive imbalance makes Vzz more positive, but uneven p orbitals, which aren't counted, often outweigh it.", "The gradient at Au is less sure than the known error says. Those of linear gold(I) were 11 to 38% too small, and those of square-planar gold(III) up to 1.9 mm/s off, most of all where the measured one is near zero.", "At Ca and Cu, a coarser mesh of k-points may change the gradient by up to a quarter, or by 0.04 × 10²¹ V/m² where it is small."]}, "run_times": {"this_property": ["r²SCAN single point with electric field gradients (7 atoms, 16×16×16 k-mesh): 1.9 min on 4 vCPUs (Intel Xeon).", "r²SCAN single point with electric field gradients on a coarser k-mesh as a check (7 atoms, 1,536 k-points): 50 s on 4 vCPUs (Intel Xeon).", "r²SCAN single point (7 atoms, 720 k-points): 22 s on 4 vCPUs (AMD EPYC).", "Together these used 12 vCPU-minutes."]}}